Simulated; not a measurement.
{"material": "amorphous Si₄₄Se₅₆", "nominal_atomic_percent": {"Se": 56.0, "Si": 44.0}, "how_its_cells_were_made": "A learned potential (a NEP) cooled 6 melts of about 100 atoms (starting temperature 1200 K) at 0.7 K/ps, under 0.3 GPa, and another, PET-MAD, annealed them. VASP, in r²SCAN+rVV10 without spin, then relaxed each glass's atoms and volume at 0 K. The melts were cooled under a load, which was chosen to bring six trial glasses near their measured densities. So fast a quench leaves more disorder than a real glass has, and the composition may really crystallise or unmix.", "cell": "Number 3 of 6. One cell's values scatter about the glass's.", "atoms_in_the_cell": {"Se": 56, "Si": 44}, "structure": {"method": "A learned potential's quench, last relaxed in r²SCAN+rVV10 by our DFT code.", "cubic_cell_side_angstrom": 14.343, "positions_angstrom": {"Se": [[3.4, 2.76, 9.26], [12.68, 9.84, 9.77], [2.25, 2.62, 3.92], [10.14, 13.9, 2.91], [4.26, 8.88, 2.45], [11.32, 0.6, 6.3], [5.62, 4.23, 4.61], [7.9, 9.11, 1.9], [0.79, 9.06, 3.8], [9.15, 2.61, 4.79], [4.48, 12.87, 9.63], [9.95, 11.54, 7.57], [2.48, 12.48, 3.05], [13.75, 9.67, 13.13], [7.18, 10.21, 12.59], [3.26, 9.36, 6.26], [3.06, 0.76, 12.48], [6.4, 14.02, 12.39], [12.89, 11.25, 2.34], [9.28, 5.97, 3.1], [6.33, 5.16, 9.25], [13.83, 0.3, 3.42], [2.42, 9.86, 9.62], [12.43, 14.18, 14.34], [6.23, 9.72, 8.45], [6.4, 1.04, 3.02], [10.19, 6.8, 13.82], [7.18, 1.81, 8.58], [12.24, 4.13, 12.84], [12.1, 3.17, 2.48], [6.61, 7.86, 5.22], [13.12, 6.53, 3.62], [6.83, 12.66, 1.46], [6.08, 5.8, 1.21], [4.34, 4.62, 12.51], [13.31, 11.68, 6.75], [9.78, 11.75, 14.18], [14.3, 7.01, 7.75], [13.95, 1.46, 11.63], [13.78, 3.5, 5.89], [11.0, 8.39, 6.45], [0.86, 4.71, 11.2], [11.31, 6.59, 10.3], [11.66, 13.68, 9.75], [1.51, 2.97, 0.2], [6.15, 11.27, 4.78], [9.4, 1.47, 12.01], [0.79, 12.64, 10.59], [2.64, 6.17, 4.9], [12.03, 3.11, 9.26], [9.28, 4.91, 7.56], [1.61, 6.92, 0.49], [4.17, 7.99, 12.5], [0.3, 0.84, 7.93], [3.38, 6.41, 9.15], [3.63, 11.57, 13.19]], "Si": [[10.5, 4.21, 3.86], [3.07, 4.62, 10.56], [7.29, 3.11, 3.56], [12.31, 6.01, 14.12], [12.78, 2.07, 7.36], [5.62, 3.01, 9.75], [1.02, 14.14, 12.27], [11.66, 13.06, 7.55], [9.47, 3.26, 0.76], [13.81, 0.01, 9.88], [0.59, 7.01, 11.3], [4.86, 4.32, 2.42], [0.01, 11.03, 0.46], [12.25, 13.57, 2.17], [11.8, 10.17, 7.65], [9.97, 4.53, 13.25], [8.89, 13.61, 0.92], [12.25, 6.51, 6.93], [0.22, 13.33, 14.32], [4.58, 10.61, 9.82], [6.29, 9.36, 3.51], [4.98, 2.04, 1.47], [4.96, 10.07, 12.09], [2.94, 8.36, 4.23], [12.25, 5.07, 5.14], [11.29, 5.17, 8.55], [7.95, 4.53, 1.84], [2.63, 4.74, 3.08], [13.29, 7.63, 9.72], [6.15, 3.24, 12.03], [1.0, 4.88, 1.41], [1.03, 10.86, 2.51], [8.49, 1.43, 14.17], [5.54, 9.59, 6.26], [2.62, 1.73, 1.83], [8.18, 3.82, 9.23], [13.06, 5.11, 1.83], [8.55, 3.6, 11.59], [7.74, 10.87, 0.4], [2.7, 7.89, 10.73], [14.16, 7.38, 13.47], [1.23, 14.13, 1.99], [6.2, 1.6, 13.73], [4.35, 13.32, 11.9]]}}, "density": {"method": "The volume that VASP's r²SCAN+rVV10 gave after the learned potential's quench.", "known_error": "It was about 4% under the measured density in 32 chalcogenide glasses and films.", "g_per_cm3": 3.18}, "thermal_conductivity": {"method": "Calculated by the harmonic theory of Allen and Feldman, in r²SCAN+rVV10 without spin, by our plane-wave PAW DFT code. That relaxed the cell's atoms again at its volume, to 0.003 eV/Å, and found its force constants by perturbation theory, at 300 eV and Γ. They were interpolated to 4×4×4 wavevectors, with the long-ranged forces of the Born charges. A mode's diffusivity sums its couplings to the others by the heat flux, and we gave that sum's delta function a Gaussian's standard deviation of 0.57 meV, which is four spacings of the lower half of the modes. The modes have Bose–Einstein statistics, and the structure is frozen at every temperature. Anharmonicity, the long free paths of sound waves, any electrons' heat and a film's interfaces are left out.", "known_error": "It usually reads low, and it failed its check on changes. For about 35 chalcogenide glasses and films at room temperature, it gave a median of about 0.75 of the measured value, and 0.6 to 1.15 for eight in ten. Most bulk selenides read about 0.7, as did Ge₂Sb₂Te₅, the best-measured film, while one laboratory's films and two Te-rich glasses mostly read high. It followed the changes among bulk Ge–Ga–Se glasses, but among like tellurides it did worse than assuming none. Other temperatures are unchecked, and many such glasses soften or crystallise below 600 K.", "at_300_k_w_per_m_k": 0.189, "along_x_y_and_z_at_300_k_w_per_m_k": [0.189, 0.223, 0.156], "by_temperature_w_per_m_k": {"100 K": 0.148, "150 K": 0.167, "200 K": 0.178, "250 K": 0.185, "300 K": 0.189, "400 K": 0.195, "500 K": 0.197, "600 K": 0.199}}, "dielectric_response": {"method": "Perturbation theory in r²SCAN+rVV10 by our DFT code, on one shifted k-point, with the ions' part from the harmonic modes at Γ. One soft mode can dominate that part in a cell.", "known_error": "These weren't checked against measurements, and defect levels in a quenched cell's gap can inflate them. In 99 chalcogenide cells the electronic constant was a median 6% above that of a method in VASP, and the static one 9%.", "electronic_dielectric_constant": 5.62, "static_dielectric_constant": 7.27, "mean_born_charges_e": {"Se": -1.25, "Si": 1.59}}, "run_times": ["r²SCAN+rVV10 relaxation, perturbation theory with a field and Allen–Feldman sums in our DFT code (100 atoms): 717 s on 16 vCPUs (AMD EPYC)."]}